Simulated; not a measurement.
{"formula": "GaIrO4", "space_group": "I4_1md", "property": "surface energy and work function", "of": {"face": "(1 1 0)", "termination": "2 O, with GaIr at 0.87 Å beneath it as cut"}, "method": {"name": "r²SCAN on a slab", "program": "dft", "known_error": "In our r²SCAN tests on four faces of Fe and Ni, work functions were 0.25 to 1.0 eV too low, and Fe's mean surface energy matched measurement; other magnets' are untested."}, "notes": ["The slab was started in the crystal's magnetic order, and no other was tried at the face.", "The surface stress is rough: in our test on one face of a metal, it went from 0.8 to 1.9 N/m with the mesh and the thickness.", "The moments are sizes, for each element's outermost atoms, however deep those lie. Each is within a sphere whose radius is about 0.4 of its atom's shortest bond, so a change in that bond at the face changes the value by that alone.", "The cut breaks 7.3 Ga–O (1.94 Å) and 7.3 Ir–O (1.93 Å) bonds per nm², for the two new faces together.", "The slab is bare and stoichiometric. A learned potential (PET-OMat) chose its cut and starting positions, from which r²SCAN relaxed it. A reconstruction may have been missed, and no other thickness was tried.", "The values leave out spin–orbit coupling.", "The remaining notes are on the crystal's structure and ground state.", "Without a U, r²SCAN can turn an insulating oxide or halide with moments into a metal.", "The magnetic orders were compared without spin–orbit coupling, which is strong on Ir, and can change which is lowest.", "r²SCAN can give a metal moments that are too large, or that the real one lacks, and can choose the wrong order."], "caution": "The crystal's structure or ground state is in some doubt; see the notes after the results.", "structure": {"cell": {"a": 6.349, "c": 6.137}, "sites": [["Ga", "4a", 0, 0, 0], ["Ir", "4a", 0, 0, 0.4872], ["O", "8b", 0, 0.1948, 0.2429], ["O", "8b", 0, 0.1953, 0.7396]], "relaxed_in": "r²SCAN", "starting_structure": "a calculated one, made by putting other elements into a structure from the Materials Project or the Crystallography Open Database and relaxing it with the learned potential PET-OMat", "slab": {"atoms": 36, "thickness_A": 13.5, "surface_cell": {"a": 5.44, "b": 5.44, "gamma": 111.3}}}, "values": {"surface_energy_J_per_m2": 1.65, "work_function_eV": 6.85, "tensile_surface_stress_averaged_over_directions_N_per_m": 1.8, "outer_atoms_move_out_from_slab_middle_A": {"O": 0.12}, "moment_within_spheres_of_topmost_atoms_μB": {"Ir": 0.6}, "their_moment_within_spheres_in_the_crystal_μB": {"Ir": 0.52}}, "ground_state": {"method": "r²SCAN", "program": "dft", "energy_above_hull_meV_per_atom": 0, "magnetic_order": "antiferromagnetic"}, "notes_on_the_results": {"notes": ["The remaining notes are on the crystal's structure and ground state.", "Spin–orbit coupling takes the ground state's density of states at the Fermi level from 0.13 to 0.24 per eV per atom.", "By the formula's charges, its Ir has four 5d electrons, and in an octahedron spin–orbit coupling usually leaves such an ion with no moment (J = 0). So the real crystal may well have no moments on Ir, and no order of them. In our tests K₂OsBr₆ and Ba₂YIrO₆ kept their moments even with the coupling, though both are really non-magnetic (Warzanowski et al., doi:10.1103/PhysRevB.108.125120, 2023; and Hammerath et al., arXiv:1707.06027, 2017).", "Spin–orbit coupling takes the ground state's largest spin moment from 0.53 to 0.33 μB."]}, "run_times": {"this_property": ["The learned potential PET-OMat, first guess at the structure, which DFT may not use (12 atoms): 8 s on 4 vCPUs (AMD EPYC).", "The learned potential PET-OMat, screening and relaxations of candidate slabs, 3 runs (at most 96 atoms): from 2.3 min (1 face) to 6.8 min (13 faces) on 16 vCPUs (AMD EPYC), summing to 11 min.", "r²SCAN relaxation in a fixed cell, 4 runs (spin-polarised, cell with vacuum, 6 steps): from 85 s to 2.5 min (both of those: 36 atoms, 49 k-points) on 16 vCPUs, summing to 7.4 min.", "r²SCAN single point, 6 runs (spin-polarised): from 62 s (12 atoms, 1,500 k-points) to 2.6 min (36 atoms, 100 k-points, cell with vacuum) on 16 vCPUs (AMD EPYC), summing to 11 min.", "Together these used 7.9 vCPU-hours.", "These runs were for 3 cuts of its faces together."]}}